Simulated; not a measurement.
{"film": "borophosphosilicate glass with three B and two P to 14 Si", "guest": "Ca", "method": "Plane-wave PAW DFT in our DFT code, at Γ, in fixed periodic cells with one added atom of the guest. Many starts were proposed by a learned potential, and r²SCAN found every structure here, with a cutoff of 330 eV, coarse grids and a held total spin. Energies are single points at those structures, with a free spin and the program's search for lower electronic states, in r²SCAN, r²SCAN+rVV10 and PBEsol at 570 eV, and in HSE06 and DD-PBE0 at 510 eV. (The cutoffs are smooth, and the program's warnings quote their upper ends, 10% higher.) Another method may prefer another site, spin or path than r²SCAN's. DD-PBE0 is PBE0 with 1/ε∞ of exact exchange, here 0.46. A full shell with a wide gap was tested for a magnetic state only in r²SCAN. There is no spin–orbit coupling, and no thermal or zero-point term. A cell's highest filled and lowest empty Kohn–Sham levels are given where they lie at the guest, shifted for its images, which can put them outside the gap.", "cells": "The film is modelled by 5 periodic cells, with no surface, which were chosen from 12 for a low energy and a wide gap. Each was built from chosen groups, with no dangling bond, by Wooten, Winer and Weaire's bond switching on our own rough springs, at a chosen 2.18 g/cm³, so its chemistry is assumed, and a deposited film has more defects. The learned potential PET-MAD-S 1.6 then relaxed each, with or without a brief anneal, and kept whichever of 40 or more local disturbances lowered it, and r²SCAN+rVV10 relaxed it to zero stress. This record uses 2 of them.", "check_against_measurements": "We found no measured energy of solution or charge level to check these against. Ten ions' bonds in silica, two silicate glasses and As₂Se₃ were a mean of 3.7% from those in X-ray absorption, and mostly too long, which missed our mark of 3%. The measured ions have compensating charges nearby, which these lack, and six are in a glass of another composition.", "known_errors": "Cells scatter by a median 0.14 eV, and in 10 trials another seed's first search moved the stablest energy by a mean of 0.15 eV (each about 6% of a typical one), and at worst by 0.65 eV. In cells four times as large, 9 energies at charge +1 moved by a mean of 0.02 eV (about 1%), 16 at +2 by 0.10 eV (2%), and 10 at higher charges by 0.25 eV (5%), and at worst by 0.53 eV. About a tenth of charged sites have a potential that is centred away from the guest, and can be further off. VASP's r²SCAN, at the same structures, differed from 21 energies of solution by a mean of 0.04 eV (1.5%). A search twice as hard found a site over 0.1 eV lower for 16 of 81 charges, and ended that much higher for 3. Real films have rarer and deeper sites, and other defects, than a few small cells do, and their density may differ.", "film_alone": {"atoms_in_a_cell": {"Si": 28, "B": 6, "P": 4, "O": 75}, "density_g_per_cm3": 2.26, "r²SCAN_permittivity_at_Γ_as_a_median_of_three_cells": {"static": 3.95, "optical": 2.19}, "gap_at_Γ_eV": {"r²SCAN": 5.89, "r²SCAN+rVV10": 5.76, "PBEsol": 5.25, "HSE06": 7.01, "DD-PBE0": 9.91}}, "definitions": "An energy of solution is that of moving one atom from its own crystal (fcc Ca, relaxed in each semilocal method on a dense mesh), or from the vacuum, to the lowest site found in a cell. Any electrons go to or from the middle of that method's gap. A real contact sets another Fermi level, and each eV higher adds the charge × 1 eV, so a negative energy needn't mean that the metal dissolves. A charge is the whole cell's, and needn't be the guest's oxidation state. Its images are corrected by Kumagai and Oba's scheme. Charges from 0 to +2 were tried. A learned potential relaxed over 100 starts in a cell, in its voids and its bonds, and at each charge r²SCAN relaxed the lowest few and some others. The guest replaces no atom, so a slow reaction with the film could end lower. A charge has values only if r²SCAN leaves no loose electron, hole or spin in the film in at least half of the cells, though the film's own bonds may take up or give a pair of electrons. A level under 0 or over the gap lies in a band. Two of the film's atoms count as bonded up to 0.33 Å over their covalent radii's sum, unless both are Si, Ge, B or P and they share two or more N, O or C neighbours. A bond is listed as broken or made only if their distance also changes by over 0.5 Å, and a metal's contacts with metals, Si or Ge aren't listed.", "stablest_charge_at_mid-gap": {"r²SCAN": "+2", "r²SCAN+rVV10": "+2", "PBEsol": "+2", "HSE06": "+2", "DD-PBE0": "+2"}, "its_mean_energy_of_solution_eV": {"from_its_crystal": {"r²SCAN": -2.97, "r²SCAN+rVV10": -3.21, "PBEsol": -2.75}, "from_the_free_atom": {"r²SCAN": -5.07, "r²SCAN+rVV10": -5.45, "PBEsol": -4.86, "HSE06": -5.14, "DD-PBE0": -5.96}}, "mean_charge_levels_over_the_valence_edge_eV": {"r²SCAN": {"+2/0": 3.08}, "r²SCAN+rVV10": {"+2/0": 3.06}, "PBEsol": {"+2/0": 2.71}, "HSE06": {"+2/0": 4.0}, "DD-PBE0": {"+2/0": 5.88}}, "methods_agree_on": {"the_stablest_charge": true, "the_sign_from_its_crystal": true, "the_sign_from_the_free_atom": true}, "by_charge": {"0": {"mean_from_its_crystal_eV": {"r²SCAN": -2.7, "r²SCAN+rVV10": -2.86, "PBEsol": -2.59}, "mean_from_the_free_atom_eV": {"r²SCAN": -4.8, "r²SCAN+rVV10": -5.1, "PBEsol": -4.7, "HSE06": -4.15, "DD-PBE0": -4.1}, "r²SCAN_lowest_sites": {"cell 1": {"from_its_crystal_eV": -2.68, "film's_bonds_changed": {"broken": {"P–O": 1}, "made": {"B–O": 1}}, "neighbours_Å": "O 2.16, O 2.26, O 2.40, O 2.40, O 2.48, O 2.54, O 2.90", "guest's_Bader_charge_e": 1.63, "cell's_moment_μB": 0, "highest_filled_level": {"over_the_film's_valence_edge_eV": 1.53, "share_on_the_guest": 0.02}, "atoms_within_3.6_Å_of_the_guest_xyz": "O 0.02 -1.49 -1.56; O 0.14 2.03 -0.98; O -1.02 -1.03 1.91; O -2.21 0.93 -0.13; O 2.47 0.23 0.13; O 1.17 0.21 2.25; B -2.74 -0.34 -0.40; O 0.96 -2.71 0.37; Si 0.24 -0.97 2.92; P 0.97 -2.67 -1.35; Si 2.57 0.80 1.67; O -3.01 -1.16 0.61; O -2.73 -0.70 -1.73; Si 3.10 -0.47 -1.23; B -2.53 -1.04 2.00; O 2.46 -1.91 -1.50; Si -2.54 2.43 0.38; P -0.71 3.05 -1.64"}, "cell 2": {"from_its_crystal_eV": -2.71, "film's_bonds_changed": {"broken": {"P–O": 1}}, "neighbours_Å": "O 2.13, O 2.14, O 2.27, O 2.87, O 3.02", "guest's_Bader_charge_e": 1.65, "cell's_moment_μB": 0, "highest_filled_level": {"over_the_film's_valence_edge_eV": 2.15, "share_on_the_guest": 0.02}, "atoms_within_3.6_Å_of_the_guest_xyz": "O 1.71 0.40 -1.21; O -0.79 1.92 -0.51; O -0.63 -1.37 -1.70; O -2.47 -1.04 1.03; O -0.82 0.57 2.85; O 0.69 -1.53 2.72; P 0.11 -1.99 -2.82; Si 2.33 -0.03 -2.57; P -0.50 3.19 -1.33"}}}, "+1": {"mean_from_its_crystal_eV": {"r²SCAN": -1.87, "r²SCAN+rVV10": -2.07, "PBEsol": -1.71}, "mean_from_the_free_atom_eV": {"r²SCAN": -3.97, "r²SCAN+rVV10": -4.3, "PBEsol": -3.82, "HSE06": -3.63, "DD-PBE0": -3.89}, "r²SCAN_lowest_sites": {"cell 1": {"from_its_crystal_eV": -1.76, "charge_correction_in_that_eV": 0.49, "film's_bonds_changed": "none", "neighbours_Å": "O 2.24, O 2.25, O 2.53, O 2.75, O 2.88", "guest's_Bader_charge_e": 1.64, "cell's_moment_μB": 1.0, "guest's_Hirshfeld_moment_μB": 0.18, "atoms_within_3.6_Å_of_the_guest_xyz": "O 0.87 -2.03 0.37; O -0.25 1.04 -1.99; O -1.22 1.81 1.28; O -1.30 -1.82 -1.60; O 1.06 1.17 2.40; Si 0.34 2.49 1.49; O -2.30 -2.30 0.77; O 3.21 0.63 -0.85; Si -1.89 -3.00 -0.63"}, "cell 2": {"from_its_crystal_eV": -1.98, "charge_correction_in_that_eV": 0.5, "film's_bonds_changed": {"broken": {"P–O": 1}}, "neighbours_Å": "O 2.22, O 2.25, O 2.33, O 2.69, O 2.85, O 2.91", "guest's_Bader_charge_e": 1.69, "cell's_moment_μB": 1.0, "guest's_Hirshfeld_moment_μB": 0.01, "highest_filled_level": {"over_the_film's_valence_edge_eV": 1.37, "share_on_the_guest": 0.01}, "lowest_empty_level": {"over_the_film's_valence_edge_eV": 3.57, "share_on_the_guest": 0.02}, "atoms_within_3.6_Å_of_the_guest_xyz": "O -0.58 1.98 -0.81; O -0.61 -1.16 -1.83; O 1.65 0.71 -1.49; O -2.41 -0.90 0.79; O -0.79 0.71 2.65; O 0.71 -1.36 2.47; P 0.20 2.24 -2.08; P 0.10 -1.83 -2.96; Si -0.44 -0.69 3.43; O -1.36 -3.27 0.52"}}}, "+2": {"mean_from_its_crystal_eV": {"r²SCAN": -2.97, "r²SCAN+rVV10": -3.21, "PBEsol": -2.75}, "mean_from_the_free_atom_eV": {"r²SCAN": -5.07, "r²SCAN+rVV10": -5.45, "PBEsol": -4.86, "HSE06": -5.14, "DD-PBE0": -5.96}, "r²SCAN_lowest_sites": {"cell 1": {"from_its_crystal_eV": -3.1, "charge_correction_in_that_eV": 1.75, "film's_bonds_changed": "none", "neighbours_Å": "O 2.18, O 2.25, O 2.52, O 2.61", "guest's_Bader_charge_e": 1.73, "cell's_moment_μB": 0, "atoms_within_3.6_Å_of_the_guest_xyz": "O 0.11 -2.07 0.66; O -0.83 1.01 -1.83; O 2.41 0.60 -0.43; O 0.14 1.51 2.13; O -2.18 -1.82 -1.28; O 2.33 -1.77 -1.58; O 0.04 -2.19 -2.55; O 1.63 -0.22 3.05; Si -0.81 2.81 1.86; Si 3.30 -0.77 -0.80; O 1.45 2.91 -1.28; O -2.26 2.15 1.66; O -0.41 3.49 0.45; Si 2.70 2.24 -0.51"}, "cell 2": {"from_its_crystal_eV": -2.84, "charge_correction_in_that_eV": 1.77, "film's_bonds_changed": "none", "neighbours_Å": "O 2.26, O 2.26, O 2.33, O 2.60, O 2.78", "guest's_Bader_charge_e": 1.72, "cell's_moment_μB": 0, "atoms_within_3.6_Å_of_the_guest_xyz": "O -0.14 2.06 -0.90; O -0.41 -0.87 -2.04; O -2.21 -0.58 0.46; O 0.52 -1.12 2.29; O -0.67 1.11 2.46; O -1.09 -2.89 0.19; O 1.43 1.27 -2.61; Si -0.56 -0.32 3.25; P 0.51 2.46 -2.18; Si -2.55 -2.17 0.11; Si -3.42 0.57 0.61"}}}}, "run_times": ["the guest's starting places, by geometry alone, 2 runs: 12 to 16 s each on 4 vCPUs (AMD EPYC 9755).", "relaxations with a learned potential, and not DFT, 12 runs (114 atoms): 6 to 30 s each on one shared H100.", "relaxations at each charge, in r²SCAN at the searches' cutoff, in our DFT code, 2 runs (114 atoms): 92 to 107 s each on one H100.", "single points in r²SCAN, then r²SCAN+rVV10, then PBEsol, with the search for lower states, in our DFT code, 8 runs (113 to 114 atoms): 68 to 616 s each on 8 vCPUs (AMD EPYC, AMD EPYC 9755, Intel Xeon).", "single points in HSE06, then DD-PBE0, with the search for lower states, in our DFT code, 2 runs (113 atoms): 15 to 17 s each on one H200.", "single points in HSE06, then DD-PBE0, with the search for lower states, in our DFT code, 6 runs (114 atoms): 16 to 42 s each on one H100.", "relaxations of the film with the guest taken out, in r²SCAN at the searches' cutoff, in our DFT code, 2 runs (113 atoms): 373 to 480 s each on 4 vCPUs (AMD EPYC 9755).", "single points in r²SCAN, with the search for lower states, in our DFT code, 2 runs (113 atoms): 62 to 82 s each on 8 vCPUs (AMD EPYC 9755).", "relaxations at each charge, in r²SCAN at the searches' cutoff, in our DFT code (114 atoms): 321 s on 4 vCPUs (AMD EPYC 9755).", "the free atom in r²SCAN, in our DFT code (1 atoms): 54 s on 8 vCPUs (AMD EPYC).", "the free atom in r²SCAN+rVV10, in our DFT code (1 atoms): 56 s on 8 vCPUs (AMD EPYC).", "the free atom in PBEsol, in our DFT code (1 atoms): 7 s on 8 vCPUs (AMD EPYC).", "the free atom in HSE06, in our DFT code (1 atoms): 33 s on 8 vCPUs (AMD EPYC).", "the free atom in DD-PBE0, in our DFT code (1 atoms): 93 s on 8 vCPUs (AMD EPYC).", "the guest's own crystal, relaxed in r²SCAN, in our DFT code (1 atoms): 35 s on 8 vCPUs (AMD EPYC).", "the guest's own crystal, relaxed in r²SCAN+rVV10, in our DFT code (1 atoms): 47 s on 8 vCPUs (AMD EPYC).", "the guest's own crystal, relaxed in PBEsol, in our DFT code (1 atoms): 14 s on 8 vCPUs (AMD EPYC)."]}